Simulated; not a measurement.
{"formula": "KAg2YF6", "space_group": "R3", "property": "effective masses", "method": {"name": "r²SCAN without spin–orbit coupling or phonons, as the bare bands' conductivity masses, averaged over each edge's carriers at 300 K", "program": "The DFT code and BoltzTraP2 26.3.1", "known_error": "We have no test on bands as narrow as its holes', whose masses depend strongly on the functional, and whose real carriers often hop as small polarons, while in our tests the electrons' masses of 12 semiconductors were 8% off HSE06's."}, "notes": ["A carrier's mass is the harmonic mean over directions.", "The distance to the next band is the least at one k-point, among the states within 0.1 eV of the edge.", "Coordinates of k are in the reciprocal axes of the conventional cell.", "The remaining notes are on the crystal's structure and ground state.", "r²SCAN puts Cu's and Ag's filled d levels too high, so such a compound's gap is typically 1 to 2 eV too narrow, and can close."], "values": {"electron_mass_mₑ": 0.59, "electron_masses_by_direction_mₑ": {"in the ab plane": 0.59, "along c": 0.61}, "electron_density_of_states_mass_mₑ": 0.59, "effective_density_of_conduction_states_at_300_K_per_cm3": 1.1e+19, "conduction_bottom_at": "Γ", "distance_to_the_next_conduction_band_eV": 3.25, "hole_mass_mₑ": 11, "hole_masses_by_direction_mₑ": {"in the ab plane": 13, "along c": 8.8}, "hole_density_of_states_mass_mₑ": 23, "effective_density_of_valence_states_at_300_K_per_cm3": 2.7e+21, "valence_top_at": "zone-boundary point k = (0, 0.5, 1)", "distance_to_the_next_valence_band_eV": 0.0}, "structure": {"cell": {"a": 6.183, "c": 15.695}, "sites": [["K", "3a", 0, 0, 0], ["Ag", "3a", 0, 0, 0.2206], ["Ag", "3a", 0, 0, 0.7261], ["Y", "3a", 0, 0, 0.5079], ["F", "9b", 0.0363, 0.3443, 0.1096], ["F", "9b", 0.0705, 0.6792, 0.2651]], "relaxed_in": "r²SCAN", "starting_structure": "a calculated one from the Alexandria database"}, "ground_state": {"method": "r²SCAN", "program": "dft", "energy_above_hull_meV_per_atom": 89, "magnetic_order": "none"}, "run_times": {"this_property": ["r²SCAN single point with band energies, 2 runs (10 atoms, 4×4×4 k-mesh): 20 s (bands at 60 k-points) and 39 s (bands at 94 k-points) on 4 vCPUs (Intel Xeon).", "r²SCAN single point with band energies, 3 runs (10 atoms, 4×4×4 k-mesh): from 13 s to 23 s (both of those: bands at 320 k-points) on 16 vCPUs, summing to 51 s.", "BoltzTraP2, band interpolation and Boltzmann transport (10 atoms, 5 bands, 417 irreducible k-points): 6 s on 4 vCPUs (AMD EPYC).", "Together these used 18 vCPU-minutes."]}}